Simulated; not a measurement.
{"formula": "SrCuPS4", "space_group": "I-4", "property": "spin–orbit splittings at the band edges", "method": {"name": "r²SCAN with spin–orbit coupling", "program": "dft", "known_error": "In our tests on 11 semiconductors with no atom heavier than tellurium, r²SCAN's split-off energies were typically 5% under the measured ones (in Carrier and Wei, arXiv:cond-mat/0403409), while its gaps are usually too narrow, and its spin splittings have had only one test against measurement (Sakano et al., arXiv:1205.3005)."}, "notes": ["The bands, and so the gap, were made self-consistent with spin–orbit coupling, with no atom moved.", "Coordinates of k are in the reciprocal axes of the conventional cell.", "The remaining notes are on the crystal's structure and ground state.", "r²SCAN+rVV10 puts Cu's and Ag's filled d levels too high, so such a compound's gap is typically 0.6 to 1.1 eV too narrow, and can close."], "values": {"r²SCAN_gap_without_the_coupling_eV": 2.24, "r²SCAN_gap_with_the_coupling_eV": 2.23, "valence_top_at": "zone-boundary point k = (0.5, 0.5, 0.5)", "conduction_bottom_at": "near k = (0.82, 0.15, 0.01)", "valence_spin_splitting_meV": 9, "conduction_spin_splitting_meV": 6}, "structure": {"cell": {"a": 6.572, "c": 7.772}, "sites": [["Sr", "2a", 0, 0, 0], ["Cu", "2b", 0, 0, 0.5], ["P", "2c", 0, 0.5, 0.25], ["S", "8g", 0.1543, 0.2632, 0.3672]], "relaxed_in": "r²SCAN+rVV10", "starting_structure": "a calculated one from the Alexandria database"}, "ground_state": {"method": "r²SCAN+rVV10", "program": "dft", "energy_above_hull_meV_per_atom": 114, "magnetic_order": "none"}, "notes_on_the_results": {"notes": ["Without the coupling, neither edge is a threefold level that lies clear of the other bands, so no split-off energy is given.", "Spins at the valence edge: the band's two branches lie 9.1 meV apart. The edge is a valley away from the k-points at which time reversal makes them meet, so it has no linear coefficient. Of such points the band comes nearest to the edge at the zone-boundary point k = (0, 0, 1), 45 meV lower, near which its branches part by 2αk, with α of 0.07 eV Å across [0 0 1] and next to nothing along it.", "Spins at the conduction edge: the band's two branches lie 5.6 meV apart. The edge is a valley away from the k-points at which time reversal makes them meet, so it has no linear coefficient."]}, "run_times": {"this_property": ["r²SCAN single point, 2 runs (7 atoms): 7 s (4×4×4 k-mesh) and 15 s (6×6×6 k-mesh) on 4 vCPUs (AMD EPYC).", "r²SCAN single point with band energies, 3 runs (7 atoms, 4×4×4 k-mesh): from 12 s (bands at 49 k-points) to 17 s (bands at 77 k-points) on 4 vCPUs (AMD EPYC), summing to 43 s.", "r²SCAN+SOC single point with band energies (7 atoms, 4×4×4 k-mesh, with a search for the band edges over many further k-points): 17 s on 16 vCPUs (AMD EPYC).", "Together these used 8.9 vCPU-minutes."]}}